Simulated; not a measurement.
{"formula": "La3Si2O8F", "space_group": "C2/c", "property": "relaxed structure and formation energy", "method": {"name": "r²SCAN", "program": "dft", "known_error": "On oxides and halides in our tests, it missed measured formation enthalpies by 0.07 eV per atom and volumes by 1% on average. Its competing phases and elements may have used any of our builds. Put on one zero, their energies agreed within 0.13 meV per atom in nine of ten, but about one magnetic run in fifty ended in another state."}, "notes": ["A learned potential took the relaxation's first steps, and DFT finished it. No distortion of lower symmetry was looked for, except any that an order of spins or orbitals brings, so the crystal may be unstable against one.", "The hull is built from a list of measured and predicted phases of these elements, in the same method. Most of those were relaxed by a learned potential and then loosely by DFT, which in a few left the potential's cell as it was.", "A label such as La1 counts that element's sites, in the structure's order.", "Our list of phases has no other structure of this formula, so none was compared.", "The gap in r²SCAN is typically 20 to 30% too narrow, by our tests."], "structure": {"cell": {"a": 13.659, "b": 6.514, "c": 8.976, "beta": 96.99}, "sites": [["La", "4e", 0, 0.1039, 0.25], ["La", "8f", 0.1722, 0.4005, 0.6785], ["Si", "8f", 0.1595, 0.046, 0.0237], ["O", "8f", 0.0763, 0.1318, 0.5392], ["O", "8f", 0.1422, 0.2355, 0.1349], ["O", "8f", 0.1526, 0.1022, 0.8469], ["O", "8f", 0.2328, 0.443, 0.4223], ["F", "4e", 0, 0.4911, 0.25]], "relaxed_in": "r²SCAN", "before_relaxation": {"source": "a guess, made by putting other elements into another crystal's structure, and relaxing or resizing it with learned potentials", "space_group": "C2/c", "cell": {"a": 13.691, "b": 6.511, "c": 8.945, "beta": 96.72}, "sites": [["La", "4e", 0, 0.1033, 0.25], ["La", "8f", 0.1714, 0.4019, 0.6787], ["Si", "8f", 0.1598, 0.046, 0.0234], ["O", "8f", 0.0765, 0.1315, 0.5386], ["O", "8f", 0.1418, 0.2354, 0.1348], ["O", "8f", 0.1533, 0.1031, 0.8463], ["O", "8f", 0.2329, 0.4431, 0.4226], ["F", "4e", 0, 0.4935, 0.25]]}}, "values": {"formation_energy_eV_per_atom": -3.639, "energy_above_hull_meV_per_atom": 0, "cohesive_energy_eV_per_atom": 6.83, "band_gap_eV": 5.27, "gap_is_direct": true, "least_direct_gap_eV": 5.27, "density_g_per_cm3": 5.19, "volume_Å3_per_atom": 14.16, "magnetic_order": "none", "dimensions_of_bonding": 3, "is_polar": false, "nearest_neighbours_Å": {"Si–O": 1.62, "La–O": 2.43, "La–F": 2.52}, "neighbours": {"La1 and La2": "8 O at 2.43 to 3.00 Å and 1 F at 2.52 to 2.61 Å", "Si": "4 O (2 at 1.62 and 2 at 1.64 Å) [SiO₄ tetrahedron, angles 106 to 116°]", "O1, O3 and O4": "1 Si at 1.62 to 1.64 Å and 3 La at 2.44 to 2.79 Å", "O2": "1 Si at 1.62 Å and 3 La (1 at 2.43, 1 at 2.46 and 1 at 3.00 Å)", "F": "3 La (1 at 2.52 and 2 at 2.61 Å)"}, "shortest_distances_of_other_pairs_Å": {"La–Si": 3.18, "Si–Si": 3.69}, "lowest_mixture_of_other_formulas": [{"formula": "La2Si2O7", "space_group": "P-1", "share_of_atoms": 0.786, "formation_energy_eV_per_atom": -3.49, "structure_is_from": "the Materials Project"}, {"formula": "LaOF", "space_group": "P4/nmm", "share_of_atoms": 0.214, "formation_energy_eV_per_atom": -4.158, "structure_is_from": "the Materials Project"}], "energy_above_that_mixture_meV_per_atom": -6}, "notes_on_the_results": {"notes": ["Through its 8 O and 1 F, La1 shares edges with 8 La and 4 Si, and corners with 2 La. Through its 8 O and 1 F, La2 shares faces with 2 La, edges with 4 La and 3 Si, and corners with 4 La and 2 Si. Through its 4 O, Si shares edges with 5 La, and corners with 2 La.", "The formation energy is relative to double hcp La, diamond Si, O₂ molecules and F₂ molecules.", "The relaxed crystal is itself among the listed phases, one built by analogy with a form of La₃Si₂O₈Cl.", "No moments survive from a start with parallel spins.", "The band gap is direct, at Γ."]}, "run_times": {"relaxation_and_ground_state": ["The learned potential PET-MAD, first guess at the structure, which DFT may not use (28 atoms): 14 s on 4 vCPUs (AMD EPYC).", "r²SCAN single point, 2 runs (28 atoms): 9 s (120 k-points) and 13 s (30 k-points, spin-polarised) on 16 vCPUs (AMD EPYC).", "r²SCAN relaxation (28 atoms, 30 k-points, 5 steps): 12 s on 16 vCPUs (AMD EPYC).", "r²SCAN single point with band energies, 2 runs (28 atoms, 30 k-points): 13 s (bands at 14 k-points) and 16 s (bands at 78 k-points) on 16 vCPUs (AMD EPYC).", "Together these used 18 vCPU-minutes."]}}